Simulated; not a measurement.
{"formula": "La2NiZn", "space_group": "P2_1/m", "property": "plasma frequency and Fermi velocity", "method": {"name": "r²SCAN", "program": "The DFT code and BoltzTraP2 26.3.1", "known_error": "In our tests on 28 metals, its plasma frequencies missed the measured ones by 13% in the median and were mostly too high, most of all in the magnets Fe and FeSn, at 1.7 and 2.6 times the measured."}, "notes": ["BoltzTraP2 interpolated the bands from 2050 irreducible k-points. The sums over the Fermi surface are at 300 K, without spin–orbit coupling. The plasma frequency is Drude's, unscreened. All electrons are taken to have one mean free path λ, which isn't calculated. Correlations that make electrons heavier are left out."], "values": {"plasma_frequency_eV": 2.48, "rms_fermi_velocity_1e5_m_per_s": 2.94, "resistivity_times_mean_free_path_1e-16_ohm_m2": 26.6, "lowest_plasma_frequency_eV": 2.0, "highest_plasma_frequency_eV": 2.77, "resistivity_times_mean_free_path_along_best_axis_1e-16_ohm_m2": 22.1, "resistivity_times_mean_free_path_along_worst_axis_1e-16_ohm_m2": 35.8}, "structure": {"cell": {"a": 6.112, "b": 4.622, "c": 7.676, "beta": 110.38}, "sites": [["La", "2e", 0.2162, 0.25, 0.44], ["La", "2e", 0.2472, 0.25, 0.9287], ["Ni", "2e", 0.5579, 0.25, 0.2736], ["Zn", "2e", 0.6594, 0.25, 0.78]], "relaxed_in": "r²SCAN", "starting_structure": "a calculated one from the Alexandria database"}, "ground_state": {"method": "r²SCAN", "program": "dft", "energy_above_hull_meV_per_atom": 19, "magnetic_order": "none"}, "notes_on_the_results": {"notes": ["The plasma frequency is 2.77 eV along b, 2.61 at 16° from [10−1] and 2.00 at 2° from [101], with a root mean square of 2.48. On their own k-mesh, these sums have 0.69 states per eV and atom at the Fermi level.", "The resistivity times λ is 22.1 × 10⁻¹⁶ Ω m² along b, 25.1 at 17° from [10−1] and 35.8 at 3° from [101], with a harmonic mean of 26.6."]}, "run_times": {"this_property": ["r²SCAN single point with band energies, 8 runs (8 atoms, 240 k-points): from 12 s (bands at 104 k-points) to 47 s (bands at 1,025 k-points) on 16 vCPUs (AMD EPYC), summing to 3.6 min.", "BoltzTraP2, band interpolation and Boltzmann transport, 4 runs (8 atoms): from 3 s (6 bands, 104 irreducible k-points) to 24 s (7 bands, 2,050 irreducible k-points) on 4 vCPUs (AMD EPYC), summing to 37 s.", "Together these used 61 vCPU-minutes."]}}